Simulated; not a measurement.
{"formula": "Rb3Np3ZrSe8", "space_group": "R-3m", "property": "effective masses", "method": {"name": "r²SCAN+rVV10 without spin–orbit coupling or phonons, as the bare bands' conductivity masses, averaged over each edge's carriers at 300 K", "program": "The DFT code and BoltzTraP2 26.3.1", "known_error": "We have no test on magnets or on f bands, whose masses depend strongly on the functional."}, "notes": ["A carrier's mass is the harmonic mean over directions.", "The distance to the next band is the least at one k-point, among the states within 0.1 eV of the edge.", "A density-of-states mass is that of one band with both spins which would hold as many carriers.", "Spin–orbit coupling splits a degenerate valence top, and can make the holes' density-of-states mass lighter.", "The moments are held in their order, which a real crystal may have lost at 300 K. Another order, even of nearly the same energy, can halve or double a heavy mass.", "Values are capped at 50 mₑ. A heavier mass is only rough, and the interpolation's noise can make it far too light.", "In reality an actinide's 5f bands are much changed by spin–orbit coupling and by correlation, which are left out, so the figures for any edge that is made of them are only a rough guide.", "The remaining notes are on the crystal's structure and ground state.", "A partly filled 5f shell has several states in r²SCAN, and a calculation can end in one that is up to 0.1 eV per atom above the lowest, with another gap and another ranking of the magnetic orders.", "The ground state's moments on neptunium are the spins alone, without the orbital moments that spin–orbit coupling brings. The real moments on neptunium, and their order, may be quite different, or they may vanish.", "r²SCAN puts the filled 5f levels of neptunium too high and the empty ones too low, so the real gap may be much wider than r²SCAN's.", "With spin–orbit coupling a gap in r²SCAN+rVV10 is usually too narrow, so it needn't be nearer the real one than the gap without.", "r²SCAN+rVV10 can choose the wrong magnetic order, or give one to a crystal that really has none."], "caution": "Some of these results are doubtful; see the notes after them.", "values": {"electron_mass_mₑ": 0.55, "electron_masses_by_direction_mₑ": {"in the ab plane": 0.42, "along c": 1.6}, "electron_density_of_states_mass_mₑ": 0.36, "effective_density_of_conduction_states_at_300_K_per_cm3": 5.4e+18, "conduction_bottom_at": "Γ", "distance_to_the_next_conduction_band_of_its_spin_eV": 0.2, "distance_to_the_conduction_bottom_of_the_other_spin_eV": 0.31, "hole_mass_mₑ": 1.2, "hole_masses_by_direction_mₑ": {"in the ab plane": 0.83, "along c": "over 50"}, "hole_density_of_states_mass_mₑ": 1.9, "effective_density_of_valence_states_at_300_K_per_cm3": 6.8e+19, "valence_top_at": "Γ", "distance_to_the_next_valence_band_of_its_spin_eV": 0.0, "distance_to_the_valence_top_of_the_other_spin_eV": 1.53}, "structure": {"cell": {"a": 8.415, "c": 24.062}, "sites": [["Rb", "9d", 0.5, 0, 0.5], ["Np", "9e", 0.5, 0, 0], ["Zr", "3a", 0, 0, 0], ["Se", "6c", 0, 0, 0.2659], ["Se", "18h", 0.1559, 0.8441, 0.0636]], "relaxed_in": "r²SCAN+rVV10", "starting_structure": "a calculated one from the Alexandria database"}, "ground_state": {"method": "r²SCAN+rVV10", "program": "dft", "energy_above_hull_meV_per_atom": 4, "magnetic_order": "ferromagnetic", "kind_of_order_is_decided_in_this_method": false}, "notes_on_the_results": {"notes": ["Spin–orbit coupling, which is left out, takes much of r²SCAN+rVV10's gap, so the real masses may be far from these, and even several times lighter.", "Holes, whose edge lies at Γ: 0.83 mₑ in the ab plane and 55 along c, with a harmonic mean of 1.23. Their density-of-states mass, that of one band with both spins which would hold as many carriers as all their valleys do, is 1.95 mₑ. Two bands of one spin meet at the edge, to within 5 meV. The other spin's edge lies about 1.53 eV lower.", "The gap of these bands, 0.46 eV, is well under HSE06's, 1.32, so their edges may be other states than the real ones, or have other shapes.", "The remaining notes are on the crystal's structure and ground state.", "The magnetic order is undecided, since the lowest states are too close to rank with confidence.", "The gap depends on the order: in r²SCAN+rVV10 and on the same k-points, another state, with opposed spins and no net moment, has a gap that is 0.08 eV wider."]}, "run_times": {"this_property": ["r²SCAN+rVV10 single point with band energies, 7 runs (15 atoms, 98 k-points, spin-polarised): from 3.0 min (bands at 1 k-point) to 15 min (bands at 320 k-points) on 16 vCPUs, summing to 60 min.", "BoltzTraP2, band interpolation and Boltzmann transport (15 atoms, 10 bands, 364 irreducible k-points): 9 s on 4 vCPUs (Intel Xeon).", "Together these used 16 vCPU-hours."]}}